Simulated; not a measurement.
{"formula": "RuAl", "space_group": "Pm-3m", "property": "barrier to an atom's migration", "of": {"atom": "Al", "mechanism": "interstitial", "path": "the easiest that leads in all three directions"}, "method": {"name": "r²SCAN in a supercell, on paths from nudged elastic bands in the learned potential PET-MAD", "program": "The DFT code, with UPET 0.3.1 and ASE 3.30 for the paths"}, "notes": ["The barrier is the least energy, above the lowest form of one isolated interstitial, at which the hops that were found join into one network in three directions. The energy to make the interstitial, its binding to other defects, and zero-point motion are left out.", "The supercell has 54 atoms and repeats every 8.9 Å, with the crystal's lattice held. The interstitial is neutral, since the crystal is a metal.", "The potential's own values, the hops' lengths and the size corrections come from structures that the learned potential PET-MAD relaxed and DFT didn't. The potential was trained on r²SCAN.", "Each energy has its own size correction, for the strain between the defect and its periodic copies, which the potential finds in a cell of 216 atoms.", "Within one search, any second potential only recalculates the energies, with no atom moved, and its figures aren't given here.", "Fixed settings of the search for hops, unless a run says otherwise: BFGS relaxes the defect's forms to 0.015 eV/Å or for 150 steps, whichever comes first. A band starts with 5 to 9 images between its ends, and has springs of 1 eV/Å² and the improved tangent. FIRE moves it to 0.3 eV/Å or for 25 steps, and then, with its top image climbing and looser limits for the others, to 0.04 eV/Å or for 80 steps. A band that passes a resting place is split there. A top image that hasn't settled is then moved on its own, by BFGS. A hop is given up if its ends relax to other places, if over 0.12 eV/Å is left on its top image, or if an atom jumps over 2.2 Å between images. In a larger cell BFGS relaxes each form and saddle to 0.01 eV/Å or for 110 steps, with a saddle kept from moving along its band. Any band still running 120 minutes into the search is stopped, and so is any relaxation at 180 minutes.", "Fixed settings of DFT's correction of a hop: it takes up to 10 quasi-Newton steps, which start from the potential's force constants and move no atom over 0.2 Å. They end once the next is predicted to change the energy by under 0.02 eV, or 0.06 after the last that is allowed, and that change is added. A saddle whose first forces reach 0.15 eV/Å (rms) is also tested by a step off it."], "caution": "Some of these results are doubtful; see the notes after them.", "values": {"barrier_in_all_three_directions_eV": 0.55, "hops_calculated_in_DFT": [{"between": "form B and form A", "atoms_move_by_Å": [1.29, 1.03], "saddle_above_the_lowest_form_eV": 0.25}, {"between": "form A and form A", "atoms_move_by_Å": [1.47, 1.03, 1.03], "saddle_above_the_lowest_form_eV": 0.26}, {"between": "form A and form A", "only_turns_in_place": true, "atoms_move_by_Å": [1.06, 1.03], "saddle_above_the_lowest_form_eV": 0.55}, {"between": "form B and form A", "atoms_move_by_Å": [1.22, 1.03], "saddle_above_the_lowest_form_eV": 0.55}, {"between": "form B and form B", "atoms_move_by_Å": [1.33, 1.33], "saddle_above_the_lowest_form_eV": 0.55}], "energy_above_the_lowest_form_eV": {"form B": 0.0, "form A": 0.07}, "neighbours_of_the_atom_that_moves_farthest": {"at_the_limiting_saddle": "2 Al at 2.13 to 2.40 Å and 3 Ru at 2.14 to 2.36 Å", "nearest_other_atom_there": "Ru at 2.63 Å"}, "size_correction_in_the_barrier_eV": 0.05, "by_the_learned_potential_alone": {"barrier_in_all_three_directions_eV": null, "energies_along_the_limiting_hop_without_size_correction_eV": [0.0, 0.1, 0.26, 0.32, 0.22, 0.06, 0.0], "limiting_hop_bows_by_Å": 0.1}}, "structure": {"cell": {"a": 2.982}, "sites": [["Ru", "1a", 0, 0, 0], ["Al", "1b", 0.5, 0.5, 0.5]], "relaxed_in": "r²SCAN", "starting_structure": "a measured one from the Crystallography Open Database"}, "ground_state": {"method": "r²SCAN", "program": "dft", "energy_above_hull_meV_per_atom": 0, "magnetic_order": "none"}, "notes_on_the_results": {"notes": ["As the potential relaxes it, without DFT, the interstitial can rest in several forms. Form A is a pair of Al atoms 2.10 Å apart, in place of one on a site of Al. Form B, which is as low, is at (0.18, 0.18, 0.50), with 3 Al at 2.16 to 2.45 Å and 2 Ru at 2.25 Å.", "On the potential's interstitial and saddle, r²SCAN found forces of 0.11 eV/Å (rms). Relaxing them in r²SCAN moved atoms by up to 0.10 Å. That took 1 step for the interstitial and 1 step for the saddle.", "The easiest path, which crosses the crystal in the bc plane, takes 0.09 eV, by a calculation that rests partly on structures which only the potential PET-OMat relaxed.", "The potential's own barrier has no value, since the search failed to reach the saddle of a hop that may decide the barrier. Taken as they stand, its energies give 0.33 eV.", "The search follows a limited number of forms and hops, and can miss a lower path. Of 14 candidate hops, 6 were followed to a saddle, and 1 of those proved to be several hops in a row."]}, "run_times": {"this_property": ["The learned potential PET-MAD, relaxations and nudged elastic bands for an interstitial's hops (55 atoms, at least 6 paths, minima and saddles relaxed again with 217 atoms): 9.3 min on 16 vCPUs (AMD EPYC).", "The learned potential PET-MAD, finite-difference Hessian to precondition DFT's steps, 7 runs (55 atoms): 43 to 53 s each on 4 vCPUs (AMD EPYC), summing to 5.6 min.", "r²SCAN single point, 14 runs (55 atoms, 5×5×5 k-mesh): 67 s to 6.8 min each on 16 vCPUs, summing to 37 min.", "Together these used 13 vCPU-hours."]}}